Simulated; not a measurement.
{"formula": "Sc6Te3Se2S", "space_group": "C2/m", "property": "optical response and colour of a metal", "method": {"name": "r²SCAN", "program": "dft", "known_error": "In our tests on 21 metals, its reflectance near 633 nm missed the measured one by 4 percentage points in the median, but by 19 to 28 in copper, TiN and AuAl₂, and in an earlier test by 38 in VN."}, "notes": ["The spectrum is that of independent particles, without local fields or spin–orbit coupling. The free electrons' damping isn't calculated, but taken as 0.1 eV. The transitions between bands are smeared by 0.1 eV, and their lifetimes, which would smooth peaks and dips, are left out.", "A reflectance is a flat surface's at normal incidence, and the colour is that of its mirror reflection in daylight. They and ε are means over polarisations. The film is free-standing and has that mean ε, and the sunlight is AM1.5G. The sphere is far smaller than the wavelength, and a value for a range is a mean over photon energy. The dip is the lowest clear local minimum from 390 to 750 nm, and its place is only rough."], "caution": "Some of these results are doubtful; see the notes after them.", "values": {"unscreened_plasma_energy_of_free_electrons_eV": null, "polarisation_of_plasmon_and_onset": "none, as they are those of the mean ε", "lowest_plasmon_eV": null, "interband_onset_eV": null, "reflectance_percent": {"450 nm": 26, "550 nm": 28, "633 nm": 41, "650 nm": 44}, "permittivity_at_633_nm": {"ε1": -1.0, "ε2": 8.7}, "dip_in_reflectance": {"wavelength_nm": 470, "reflectance_percent": 25}, "interband_ε2": {"0.5 eV": 41, "0.75 eV": 34, "1 eV": 23, "1.25 eV": 22, "1.5 eV": 19, "2 eV": 8.1, "3 eV": 6.3, "5 eV": 7.8}, "plasmonic_quality_−ε1/ε2_at_633_nm": 0.11, "colour_CIELAB": {"L*": 62, "a*": 10, "b*": 7, "C*": 12}, "sunlight_absorbed_by_an_opaque_piece_percent": 55, "daylight_through_a_10_nm_film_percent": 54, "width_of_hyperbolic_range_eV": 0.0, "absorption_of_a_small_sphere_in_water_um2_per_um3": {"400 to 700 nm": 19, "700 to 1350 nm": 7.2}, "mean_interband_ε2_from_800_to_2500_nm": 27}, "structure": {"cell": {"a": 6.865, "b": 11.898, "c": 6.965, "beta": 109}, "sites": [["Sc", "4i", 0.2702, 0, 0.7125], ["Sc", "8j", 0.2193, 0.3495, 0.7071], ["Te", "2a", 0, 0, 0], ["Te", "4g", 0, 0.3268, 0], ["Se", "4h", 0, 0.1658, 0.5], ["S", "2d", 0, 0.5, 0.5]], "relaxed_in": "r²SCAN", "starting_structure": "a calculated one from the Alexandria database"}, "ground_state": {"method": "r²SCAN", "program": "dft", "energy_above_hull_meV_per_atom": 38, "magnetic_order": "none"}, "notes_on_the_results": {"notes": ["In this method it is a semimetal, whose few free carriers depend on how the Fermi level is smeared. Their plasma energy comes out about 0.7 eV (0.9 at 7° from a, 0.6 along b and 0.5 nearly perpendicular to the ab plane), which is too rough to count as a value, and the plasmon gets none either.", "Up to 8 eV, the mean ε₂ of the transitions between bands has local peaks of 39 at 0.6 eV and 8.1 at 4.2 eV. It is already over 1 at 0.3 eV, the lowest energy that is looked at, so no onset is given.", "At 633 nm, by axis, ε is −2.1 + 12i along c, −0.66 + 7.0i along b and −0.24 + 6.9i perpendicular to the bc plane. Depending on the polarisation, the reflectance runs from 36 to 50%, a contrast of 13 points by the unrounded values.", "Between 0.5 and 5 eV, a small sphere of it in water absorbs with its most prominent peak at 2.10 eV, where its cross-section for each volume is 24 μm² per μm³ and ε is 0.88 + 5.9i for the polarisation that absorbs most. By 5 eV that cross-section has risen further, to 41. The sphere's plasmon needs ε₁ near −3.5 and a small ε₂.", "From 6.63 eV to 7.22 eV, ε₁ is negative for one polarisation and positive for another, and that is the widest of several such stretches. But to count as hyperbolic it has to be larger in size than ε₂ in both, and no such range is 0.05 eV wide. Within that stretch it comes nearest at 7.00 eV, where ε is −1.6 + 7.5i perpendicular to the ab plane and 0.46 + 6.6i along b.", "The remaining notes are on the crystal's structure and ground state.", "The ground state's bands, in r²SCAN, touch or overlap only slightly, and that functional can close a real gap."]}, "run_times": {"this_property": ["r²SCAN single point with independent-particle optics (12 atoms, 240 k-points, 120-point k-mesh for the optics, 183 bands, k·p interpolation between the k-points): 60 s on 16 vCPUs (AMD EPYC)."]}}